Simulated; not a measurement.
{"formula": "NpAsP", "space_group": "P4/nmm", "property": "Mössbauer parameters", "of": {"nucleus": "237Np"}, "method": {"name": "r²SCAN", "program": "dft", "known_error": "In our tests its isomer shifts missed 6 measured ones by 6 mm/s on average, of a range of 92."}, "notes": ["The parameters are for atoms at rest. They are calculated with harder PAW data than usual. Velocities are for the γ ray of 59.54 keV. The coupling is eQVzz, for the ground level's tabulated quadrupole moment Q of +3886 mb (Stone, IAEA, INDC(NDS)-0833, 2021).", "The isomer shift is against NpAl₂, from the density at the nucleus by a straight line that is fitted to the measured shifts of 6 sites. So few sites, of which only one is in a metal, make the known error itself unsure. The one of Np(VI) was missed by 16 mm/s when it was left out of the fit. We haven't compared this nucleus's calculated couplings with measured ones.", "Spin–orbit coupling is left out, which can move the gradients at and beside Np. In our tests it moved some heavy elements' by next to nothing, and Bi's in Bi₂Se₃ by over half.", "The gradients are those of the magnetic state, whose order, uneven filling of the orbitals or slight distortion can give a site a gradient or an asymmetry that the structure's symmetry forbids.", "The remaining notes are on the crystal's structure and ground state.", "A partly filled 5f shell has several states in r²SCAN, and a calculation can end in one that is up to 0.1 eV per atom above the lowest, with another gap and another ranking of the magnetic orders. In our tests, r²SCAN's volumes for metals with moments on uranium, plutonium or americium ran from 6% too small to 15% too large.", "The ground state's moments on neptunium are the spins alone, without the orbital moments that spin–orbit coupling brings. The real moments on neptunium, and their order, may be quite different, and in many such metals they vanish.", "DFT can miss strong correlation in the 5f bands of neptunium, so the real states at the Fermi level may be quite different.", "r²SCAN can give a metal moments that are too large, or that the real one lacks, and can choose the wrong order."], "caution": "The crystal's structure or ground state is in some doubt; see the notes after the results.", "structure": {"origin_choice": 2, "cell": {"a": 3.906, "c": 8.134}, "sites": [["Np", "2c", 0.25, 0.25, 0.2947], ["As", "2a", 0.75, 0.25, 0], ["P", "2c", 0.25, 0.25, 0.6385]], "relaxed_in": "r²SCAN", "starting_structure": "a guess, made by putting other elements into another crystal's structure, and relaxing or resizing it with learned potentials"}, "values": {"sites": {"Np": {"isomer_shift_mm_per_s": 1, "quadrupole_coupling_mm_per_s": null}}}, "ground_state": {"method": "r²SCAN", "program": "dft", "energy_above_hull_meV_per_atom": 43, "magnetic_order": "antiferromagnetic", "kind_of_order_is_decided_in_this_method": false}, "notes_on_the_results": {"notes": ["At Np the calculation gives a quadrupole coupling eQVzz of +31.60 mm/s, from Vzz = +16.2 along c (towards a neighbouring P) and η = 0, with Vzz in 10²¹ V/m².", "No quadrupole coupling is given as a value, since the f shell may be partly filled, and this calculation can't be relied on for which of its orbitals are filled.", "No hyperfine field is given, since at Np it usually comes mostly from the 5f electrons' orbital moment, which needs spin–orbit coupling.", "The remaining notes are on the crystal's structure and ground state.", "The magnetic order is undecided, since the lowest states are too close to rank with confidence.", "Spin–orbit coupling takes the ground state's density of states at the Fermi level from 0.49 to 0.66 per eV per atom. So large a change may come from a sharp peak, and is then unreliable."]}, "run_times": {"this_property": ["r²SCAN single point with electric field gradients, 2 runs (12 atoms, spin-polarised, 800 eV cutoff): 78 s (507 k-points) and 1.8 min (768 k-points) on 16 vCPUs (Intel Xeon)."]}}